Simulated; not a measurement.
{"subject": "SiGe with P on 6.25% of the Si sites (1.5×10²¹ cm⁻³)", "series": ["Dopants on 6.25% of the Si sites of SiGe (1.5×10²¹ cm⁻³)", "P on Si in SiGe"], "host": {"name": "SiGe", "space_group": "F-43m", "conventional_vectors_ang": {"a": [5.547, 0.0, 0.0], "b": [0.0, 5.547, 0.0], "c": [0.0, 0.0, 5.547]}, "about": "Its lattice was relaxed beforehand in our DFT code, with r²SCAN. It's an ordered model of an alloy whose real crystals are usually disordered.", "conduction_edge_at": "0.83 of the way from Γ to X", "valence_edge_at": "Γ"}, "cell": {"about": "One neutral dopant in a periodic cell with the undoped lattice, so the dopants form an ordered array, all of them substitutional, with no pairs, clusters or compensating defects. It doesn't show whether so much can be dissolved, or how much of it would be active in a real sample. In particular, one neutral dopant can't form a negative DX centre by taking another's electron.", "formula": "Ge16Si15P", "nearest_dopants_apart_ang": 9.6, "vectors_ang": [[-5.547, 5.547, 5.547], [5.547, -5.547, 5.547], [5.547, 5.547, -5.547]]}, "structure": {"method": "r²SCAN in VASP 6.6.1 (our patched build), on a k-mesh of 3×3×3, through Γ, with our own optimiser. PBEsol first relaxed 6 starts with no symmetry in a cell of 64 atoms: the dopant on its site, with its neighbours moved out or in, with a bond broken in either of two ways, and shaken. r²SCAN then relaxed the lowest few there, each with the symmetry that it nearly had, and the best once more with no symmetry and a bond stretched. The lowest, and up to three others that might be lower at this concentration, were then relaxed in this cell. A form with less symmetry is taken only if it's lower by about 0.03 eV. In r²SCAN, a dopant whose valence differs from the replaced atom's began with a moment, and unless one is given lost it, or was lower without it. A hybrid's own relaxation, which wasn't run, might trap a carrier that this leaves free.", "site": "Si site, beside 4 Ge", "point_group": "-43m", "keeps_the_site's_symmetry": true, "dopant's_move_ang": 0.0, "bonds_ang": ["Ge 2.415", "Ge 2.415", "Ge 2.415", "Ge 2.415"], "the_replaced_atom's_bonds_ang": ["Ge 2.402", "Ge 2.402", "Ge 2.402", "Ge 2.402"], "atoms_near_the_dopant_ang": ["P 0.000 0.000 0.000", "Ge -1.394 1.394 1.394", "Ge -1.394 -1.394 -1.394", "Ge 1.394 1.394 -1.394", "Ge 1.394 -1.394 1.394", "Si -0.018 -2.772 2.772", "Si -0.018 2.772 -2.772", "Si -2.772 -0.018 2.772", "Si 2.772 2.772 0.018", "Si 2.772 0.018 2.772", "Si -2.772 2.772 -0.018", "Si 0.018 2.772 2.772", "Si 0.018 -2.772 -2.772", "Si 2.772 -0.018 -2.772", "Si 2.772 -2.772 -0.018", "Si -2.772 0.018 -2.772", "Si -2.772 -2.772 0.018"]}, "lattice_strain": {"method": "r²SCAN in VASP 6.6.1 (our patched build): the doped cell's stress, less the undoped cell's and corrected for the plane waves' cutoff and the forces left on its atoms, over the host's stiffness. This is the strain that would free the cell, to first order, averaged over the dopant's orientations. It includes the free carriers' own effect. The bands below are at the undoped lattice, and the gap's further change is the undoped host's under this strain, in r²SCAN.", "known_error": "Against measured lattices, for 17 dopants in Si, Ge, diamond, GaAs, GaSb and two oxides, the median error in the strain over the dopants' density was 0.25 Å³, or 9%, with every sign right, which passed our check. In those oxides, Nb's in SrTiO₃ was 1% too large, and Sn's in In₂O₃ 37% too small. It has no layered host. ", "mean_linear_strain_percent": -0.115, "linear_strain_over_the_dopants'_density_ang3": -0.79, "gap's_further_change_eV": -0.005}, "bands": {"method": "Each method is a self-consistent run in VASP 6.6.1 (our patched build) on the structure above, with a Gaussian smearing of 0.08 eV and no spin–orbit coupling. Our own script unfolds its orbitals by projecting them on the host's Bloch states. A doped cell's band edge is where most of the weight of the host's edge state has gone, so the dopant's own states may lie in the gap beyond it. Where the dopant splits degenerate states, an edge or valley is the mean of those that fold onto one k-point of the cell. Changes are from the same cell with no dopant, and an edge's own shift is against the mean potential at the cores of the host's atoms beyond the dopant's neighbours. A share on an atom is that of the weight within all the atoms' spheres. Carriers count as free where over half of their orbital (or 35%, if that gives a whole number of them) lies on the host's few states nearest the edge, or nearly all on its nearest dozen, and the edge itself holds some. Two filled orbitals that share one such state evenly count as one. The plane waves reach 330 eV, with the PAW files Ge_GW, P_GW and Si_GW. The undoped host's Fermi surface for that many carriers comes from fine k-meshes of its primitive cell, in the same method, at 0 K, and gives the rigid bands' values. The unfolded band's shift and slope at 4 pairs of k-points then give the values with the dopant, and those with the same carriers in a uniform background in its place. Those points lie away from the array's Bragg planes, on HSE06's surface for the nearest of 0.5, 1, 2 or 3 carriers in the cell. An ordered array also slows an orbital just by mixing in the host's states that it folds nearby, as a random alloy wouldn't. So the slope is divided by that which the same mixture of up to 14 of the nearest would have in the rigid bands. The Fermi level and the edges keep the array's repulsion between those states, except among nearly level ones, whose mean is taken. The optical mass is ne²/ε₀ωp², with ωp unscreened, so a measured plasma edge lies lower by about √ε∞. It has no enhancement by phonons. None of these functionals has the carriers' dynamical screening, which narrows a real doped crystal's gap, and only the hybrid has part of their exchange.", "known_error": "The masses missed our check against measured plasma energies: for 10 pairs of host and dopant, HSE06's median error was 32%, and the meta-GGAs' 19 to 34%. In HSE06, Mo in In₂O₃ got no mass, and counts as a miss. P in Ge was within 1%, Sn in In₂O₃ about 10% too light, C in GaAs 45% too heavy, and Nb in SrTiO₃ 65% too light. Two labs' masses for Al in ZnO themselves differ by a factor of 1.8. The rise of the absorption edge, or of the Fermi level over the valence edge, missed our check: for 10 donors in oxides and GaN, HSE06's was always above the measured one, by a median of 0.24 eV, or 82%, and the meta-GGAs' by 0.23 to 0.29 eV. It had the right order in 39 of the 41 pairs of one lab's samples that differ by over 0.05 eV. The gap's narrowing by carriers missed our check: for Si in β-Ga₂O₃ and Zn in GaAs, HSE06 gave only about 12% of that inferred from measurements, and the meta-GGAs about 5%. In our tests on F in ZnO and Al in Si, a cutoff of 620 eV with finer grids moved the meta-GGAs' change of gap, Fermi level and mass by at most 1%. For Al in 54 atoms of Si, a finer k-mesh moved HSE06's by 3%, 1% and under 1%. The array's shape matters. For 147 dopants in two shapes of cell, scaled to one concentration, r²SCAN's change of gap differed by a median of 0.012 eV (28% of it), and for one in ten by over 0.04 eV, or more than its own size. Between two shapes of cell, for 120 donors and acceptors in r²SCAN, the dopant's effect on the Fermi level differed by a median of 0.006 eV (2% of its depth), and for one in ten by over 0.04 eV (9%). Its effect on the mass differed by under 4% of the mass for nine in ten. ", "HSE06, a screened hybrid": {"k_mesh": "2×2×2, shifted off Γ", "spin": "It was run without spin.", "outcome": "Each dopant gives 1 free electron to the host's conduction band, or 1.5×10²¹ cm⁻³.", "undoped_gap_eV": 1.091, "gap_change_eV": -0.025, "conduction_edge": {"shift_eV": -0.13, "weight_kept_percent": 96, "on_the_dopant_percent": 6.9}, "valence_edge": {"shift_eV": -0.104, "weight_kept_percent": 97, "on_the_dopant_percent": 2.7}, "next_valleys": [{"band": "conduction", "at": "L", "from_the_edge_when_undoped_eV": 0.426, "change_eV": -0.024}], "free_electrons": {"with_the_dopant": {"fermi_level_above_the_conduction_edge_eV": 0.353, "fermi_level_above_the_valence_edge_eV": 1.418, "optical_mass_in_electron_masses": 0.385, "unscreened_plasma_energy_eV": 2.29}, "undoped_in_a_uniform_background": {"gap_change_eV": -0.057, "fermi_level_above_the_conduction_edge_eV": 0.376, "optical_mass_in_electron_masses": 0.372, "unscreened_plasma_energy_eV": 2.33}, "undoped_with_rigid_bands": {"fermi_level_above_the_conduction_edge_eV": 0.37, "optical_mass_in_electron_masses": 0.378, "unscreened_plasma_energy_eV": 2.31, "states_at_the_fermi_level_per_eV_cm3": 6.8e+21}}, "band_at_the_fermi_surface": {"slope_over_the_undoped_band's": 0.98, "at_each_pair_of_k_points": [0.97, 0.98, 0.99, 0.99], "with_only_the_seven_nearest_put_down_to_the_array": 0.96, "with_the_array's_own_slowing": 0.92, "weight_kept_percent": 87, "on_the_dopant_percent": 8.4, "mostly_in_its_shell": "s", "on_the_replaced_atom_when_undoped_percent": 3.0}}, "r²SCAN, a meta-GGA": {"k_mesh": "6×6×6, shifted off Γ", "spin": "It was started with a moment, and lost it.", "outcome": "Each dopant gives 1 free electron to the host's conduction band, or 1.5×10²¹ cm⁻³.", "undoped_gap_eV": 0.774, "gap_change_eV": 0.006, "conduction_edge": {"shift_eV": -0.099, "weight_kept_percent": 96, "on_the_dopant_percent": 7.2}, "valence_edge": {"shift_eV": -0.105, "weight_kept_percent": 97, "on_the_dopant_percent": 2.8}, "next_valleys": [{"band": "conduction", "at": "L", "from_the_edge_when_undoped_eV": 0.421, "change_eV": -0.047}], "free_electrons": {"with_the_dopant": {"fermi_level_above_the_conduction_edge_eV": 0.336, "fermi_level_above_the_valence_edge_eV": 1.115, "optical_mass_in_electron_masses": 0.404, "unscreened_plasma_energy_eV": 2.23}, "undoped_in_a_uniform_background": {"gap_change_eV": -0.017, "fermi_level_above_the_conduction_edge_eV": 0.361, "optical_mass_in_electron_masses": 0.39, "unscreened_plasma_energy_eV": 2.28}, "undoped_with_rigid_bands": {"fermi_level_above_the_conduction_edge_eV": 0.359, "optical_mass_in_electron_masses": 0.391, "unscreened_plasma_energy_eV": 2.27, "states_at_the_fermi_level_per_eV_cm3": 6.9e+21}, "rigid_bands'_change_with_spin_orbit_coupling": {"fermi_level's_depth_eV": 0.0, "optical_mass_percent": 0}}, "band_at_the_fermi_surface": {"slope_over_the_undoped_band's": 0.97, "at_each_pair_of_k_points": [0.95, 0.96, 0.97, 0.98], "with_only_the_seven_nearest_put_down_to_the_array": 0.95, "with_the_array's_own_slowing": 0.9, "weight_kept_percent": 86, "on_the_dopant_percent": 8.8, "mostly_in_its_shell": "s", "on_the_replaced_atom_when_undoped_percent": 3.0}}, "TASK, a meta-GGA made for band gaps": {"k_mesh": "6×6×6, shifted off Γ", "spin": "It was started with a moment, and lost it.", "outcome": "Each dopant gives 1 free electron to the host's conduction band, or 1.5×10²¹ cm⁻³.", "undoped_gap_eV": 1.105, "gap_change_eV": -0.018, "conduction_edge": {"shift_eV": -0.131, "weight_kept_percent": 96, "on_the_dopant_percent": 7.7}, "valence_edge": {"shift_eV": -0.113, "weight_kept_percent": 98, "on_the_dopant_percent": 2.8}, "next_valleys": [{"band": "conduction", "at": "L", "from_the_edge_when_undoped_eV": 0.541, "change_eV": null}], "free_electrons": {"with_the_dopant": {"fermi_level_above_the_conduction_edge_eV": 0.344, "fermi_level_above_the_valence_edge_eV": 1.431, "optical_mass_in_electron_masses": 0.394, "unscreened_plasma_energy_eV": 2.26}, "undoped_in_a_uniform_background": {"gap_change_eV": -0.048, "fermi_level_above_the_conduction_edge_eV": 0.376, "optical_mass_in_electron_masses": 0.378, "unscreened_plasma_energy_eV": 2.31}, "undoped_with_rigid_bands": {"fermi_level_above_the_conduction_edge_eV": 0.369, "optical_mass_in_electron_masses": 0.381, "unscreened_plasma_energy_eV": 2.3, "states_at_the_fermi_level_per_eV_cm3": 6.4e+21}}, "band_at_the_fermi_surface": {"slope_over_the_undoped_band's": 0.97, "at_each_pair_of_k_points": [0.94, 0.96, 0.97, 0.98], "with_only_the_seven_nearest_put_down_to_the_array": 0.94, "with_the_array's_own_slowing": 0.9, "weight_kept_percent": 85, "on_the_dopant_percent": 9.4, "mostly_in_its_shell": "p", "on_the_replaced_atom_when_undoped_percent": 3.0}}, "LAK, a meta-GGA made for gaps and bonding": {"k_mesh": "6×6×6, shifted off Γ", "spin": "It was started with a moment, and lost it.", "outcome": "Each dopant gives 1 free electron to the host's conduction band, or 1.5×10²¹ cm⁻³.", "undoped_gap_eV": 1.112, "gap_change_eV": 0.007, "conduction_edge": {"shift_eV": -0.102, "weight_kept_percent": 95, "on_the_dopant_percent": 7.4}, "valence_edge": {"shift_eV": -0.11, "weight_kept_percent": 97, "on_the_dopant_percent": 2.7}, "next_valleys": [{"band": "conduction", "at": "L", "from_the_edge_when_undoped_eV": 0.45, "change_eV": -0.05}], "free_electrons": {"with_the_dopant": {"fermi_level_above_the_conduction_edge_eV": 0.323, "fermi_level_above_the_valence_edge_eV": 1.442, "optical_mass_in_electron_masses": 0.419, "unscreened_plasma_energy_eV": 2.19}, "undoped_in_a_uniform_background": {"gap_change_eV": -0.008, "fermi_level_above_the_conduction_edge_eV": 0.348, "optical_mass_in_electron_masses": 0.404, "unscreened_plasma_energy_eV": 2.24}, "undoped_with_rigid_bands": {"fermi_level_above_the_conduction_edge_eV": 0.348, "optical_mass_in_electron_masses": 0.404, "unscreened_plasma_energy_eV": 2.24, "states_at_the_fermi_level_per_eV_cm3": 7e+21}}, "band_at_the_fermi_surface": {"slope_over_the_undoped_band's": 0.96, "at_each_pair_of_k_points": [0.94, 0.96, 0.97, 0.97], "with_only_the_seven_nearest_put_down_to_the_array": 0.94, "with_the_array's_own_slowing": 0.89, "weight_kept_percent": 85, "on_the_dopant_percent": 9.0, "mostly_in_its_shell": "s", "on_the_replaced_atom_when_undoped_percent": 3.0}}, "agreement": "The methods agree on the number of free carriers. At the undoped lattice the gap narrows in HSE06 and TASK, and changes by no more than 0.01 eV in r²SCAN and LAK. Against the rigid bands', the optical mass changes by no more than 8% in HSE06, r²SCAN, TASK and LAK."}, "run_times": ["PBEsol relaxation of a doped cell in VASP, 6 runs (64 atoms): 155 to 340 s each on 8 vCPUs (AMD EPYC).", "r²SCAN relaxation of a doped cell in VASP (64 atoms): 531 s on 16 vCPUs (AMD EPYC).", "r²SCAN relaxation of a doped cell in VASP (64 atoms): 960 s on 32 vCPUs (AMD EPYC).", "r²SCAN relaxation of a doped cell in VASP, 2 runs (32 atoms): 246 to 391 s each on 8 vCPUs (AMD EPYC).", "r²SCAN bands of the doped cell in VASP (32 atoms): 459 s on 8 vCPUs (AMD EPYC).", "r²SCAN stress of the doped cell in VASP (32 atoms): 729 s on 8 vCPUs (AMD EPYC).", "r²SCAN stress of the undoped cell in VASP (32 atoms): 295 s on 8 vCPUs (AMD EPYC).", "r²SCAN bands of the doped cell in VASP (32 atoms): 508 s on 16 vCPUs (AMD EPYC).", "r²SCAN bands of the undoped cell in VASP (32 atoms): 483 s on 8 vCPUs (AMD EPYC).", "r²SCAN bands of the undoped cell with carriers in a uniform background in VASP (32 atoms): 500 s on 8 vCPUs (AMD EPYC).", "TASK bands of the doped cell in VASP (32 atoms): 384 s on 16 vCPUs (AMD EPYC).", "TASK bands of the undoped cell in VASP (32 atoms): 493 s on 8 vCPUs (AMD EPYC).", "TASK bands of the undoped cell with carriers in a uniform background in VASP (32 atoms): 432 s on 8 vCPUs (AMD EPYC).", "LAK bands of the doped cell in VASP (32 atoms): 474 s on 16 vCPUs (AMD EPYC).", "LAK bands of the undoped cell in VASP (32 atoms): 402 s on 8 vCPUs (AMD EPYC).", "LAK bands of the undoped cell with carriers in a uniform background in VASP (32 atoms): 445 s on 8 vCPUs (AMD EPYC).", "HSE06 bands of the doped cell in VASP (32 atoms): 582 s on 16 vCPUs (AMD EPYC).", "HSE06 bands of the undoped cell in VASP (32 atoms): 467 s on 16 vCPUs (Intel Xeon).", "HSE06 bands of the undoped cell with carriers in a uniform background in VASP (32 atoms): 527 s on 16 vCPUs (AMD EPYC)."]}